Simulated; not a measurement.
{"formula": "Ta4Nb5Pd", "space_group": "P4/mmm", "property": "orbital make-up of the electronic states", "method": {"name": "r²SCAN, with Löwdin's projections of the states", "program": "our DFT code", "known_error": "In our tests on 61 crystals, our DFT code and VASP agreed within 0.05 eV on a centre and 1 point on a share nine times in ten, but another choice of orbitals often changes a share by 10 to 60% of itself, and typically moves a centre by 0.1 eV, or by 0.3 for an early metal's d and 0.7 for a metal's p."}, "notes": ["Our DFT code projects the states on free atoms' orbitals, made orthogonal by Löwdin's method, and our own script averages over energy, so counts and shares are approximate.", "A shell's centre is the mean energy of the middle 80% of its filled states, over all its element's atoms, and its marks are the means around their 10% and 90% points. Its count includes its share of the bonds, so a formally empty shell has one too.", "Energies are from the Fermi level, and states are counted down to −12 eV, or −17 for Ta 5d and Nb 4d. A shell may have gaps between its marks, so its centre is a mean and needn't be a level. Weight in a distant band can pull a mark far out, and the centre too.", "Densities of states are of both spins, and are converged to about 5%, except beside narrow peaks and in dips. Those at the Fermi level are averaged over about 0.1 eV, so beside a steep edge they take in its tail.", "The rest of the states lies in shells that aren't named, such as most elements' outer s, or in no orbital, as between the atoms. Most metals' empty p shells aren't projected on, so their neighbours' counts and shares take in part of that weight.", "These states are calculated without spin–orbit coupling, which would split Ta 5d."], "structure": {"cell": {"a": 3.301, "c": 16.28}, "sites": [["Ta", "2g", 0, 0, 0.1005], ["Ta", "2g", 0, 0, 0.304], ["Nb", "1c", 0.5, 0.5, 0], ["Nb", "2h", 0.5, 0.5, 0.2049], ["Nb", "2h", 0.5, 0.5, 0.4012], ["Pd", "1b", 0, 0, 0.5]], "relaxed_in": "r²SCAN", "starting_structure": "a calculated one from the Alexandria database"}, "values": {"filled_shells": {"Ta 5d": {"electrons_per_atom": 4.0, "centre_eV": -1.72, "lower_mark_eV": -3.6, "upper_mark_eV": -0.3}, "Nb 4d": {"electrons_per_atom": 4.3, "centre_eV": -1.88, "lower_mark_eV": -4.1, "upper_mark_eV": -0.4}, "Pd 4d": {"electrons_per_atom": 9.1, "centre_eV": -3.97, "lower_mark_eV": -4.9, "upper_mark_eV": -2.0}}, "states_at_the_fermi_level_per_eV_per_atom": 1.07, "mean_states_per_eV_per_atom_in_ranges_from_the_fermi_level": {"−1.5 to 0 eV": 1.28, "−0.3 to 0 eV": 1.23, "0 to 0.3 eV": 1.04, "0 to 1.5 eV": 0.77}, "shares_at_the_fermi_level_percent": {"Nb 4d": 49, "Ta 5d": 32, "Pd 4d": 3, "the rest": 15}, "states_at_the_fermi_level_per_eV_per_atom_of_its_element": {"Ta 5d": 0.86, "Nb 4d": 1.06, "Pd 4d": 0.37}}, "ground_state": {"method": "r²SCAN", "program": "our DFT code", "energy_above_hull_meV_per_atom": 53, "magnetic_order": "none"}, "notes_on_the_results": {"notes": ["Within 1.5 eV of the Fermi level the density of states, per eV and atom and averaged over about 0.1 eV, is highest (1.48) at the lower end of that range. Within 1.5 eV of the Fermi level it is lowest (0.55) at the upper end of that range."]}, "run_times": {"this_property": ["Our DFT code, r²SCAN single point with density of states (10 atoms, 363 k-points, 1,600-point k-mesh for the density of states): 23 s on 16 vCPUs (AMD EPYC)."]}}